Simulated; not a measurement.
{"property": "capture of carriers at a defect's level", "host": "crystalline InGaZnO₄, with Ga and Zn ordered in rows", "formula": "InGaZnO4", "space_group": "P2/m", "defect": "F on a site of O next to Li on a site of Zn", "symbol": "F_O–Li_Zn", "level": "(+2/+1)", "lies_on": "site 4 of O's 4 kinds (3 In and 1 Zn at a mean 2.12 Å in the crystal)", "series": ["Capture at the levels of F_O–Li_Zn in crystalline InGaZnO₄, with Ga and Zn ordered in rows", "Capture at the (+2/+1) level of F_O in crystalline InGaZnO₄, with Ga and Zn ordered in rows, alone and with a neighbouring defect", "Capture at the (+2/+1) level of Li_Zn in crystalline InGaZnO₄, with Ga and Zn ordered in rows, alone and with a neighbouring defect"], "method": "Every value is calculated by DFT, and not measured, in our plane-wave PAW DFT code. Each is under its method's name: the screened hybrid HSE06; DD-r²SCAN, which is r²SCAN with a share of 1/ε∞ = 0.247 of unscreened exact exchange; the middle-range hybrid HISS; or plain r²SCAN, whose gap is too narrow. The cell has 168 sites, on r²SCAN's lattice, with one mean-value k-point and smooth cutoffs centred on 510 eV (HSE06 and HISS) and 570 eV (DD-r²SCAN and r²SCAN). Each charge's start came from a search of many sites, shapes and spins in r²SCAN and HSE06, on an earlier build. HSE06 relaxed those starts. To find two states that a downhill path joins, one charge's structure is then given the other charge and relaxed. Each method relaxed both states at those spins, and followed each along the line through the minima, with closed shells kept unpolarised. Lower electronic states were searched for at both minima's structures, and not at the other points. The points take a looser SCF tolerance than the default, which moved a test's energy by under 0.2 meV. Where the carrier leaves its orbital on the defect, the difference of the two curves is extended as a straight line. Levels have Kumagai and Oba's correction (Phys. Rev. B 89, 195205), and count from that method's own band edges. The ions beyond the cell are added, as a second vibration that a point charge displaces, to the relaxation energies, Huang–Rhys factors, light, barriers and cross-sections. Cross-sections follow Alkauskas, Yan and Van de Walle (Phys. Rev. B 90, 075202), on each method's anharmonic curves. All take HSE06's electron–phonon coupling with the bands within 26 meV of the edge, uncorrected for the cell's charge, and a point charge's Sommerfeld factor at HSE06's harmonic mean mass. That analysis is by our own code. There is no spin–orbit coupling, dispersion term, vibrational entropy or narrowing of the gap by vibrations.", "lab_check": {"result": "This kind missed most of the marks that were set before it was compared with measurements. Only its levels passed. The figures are HSE06's, mostly for Si, Ge and GaN, and no gate oxide or silicon nitride was checked.", "levels": "Passed in HSE06 and DD-r²SCAN, and missed in the other two. 55 of 57 were found, and missed by 0.13 eV on average (10% of the gap), and by up to 0.67. DD-r²SCAN's missed by 0.13, HISS's by 0.18 and r²SCAN's by 0.28. Differences within a host missed by 0.14 eV, which is 90% of their mean size, though those over 0.2 eV had the right sign in 93% of pairs. The only three in oxides (Ga₂O₃ and ZnO) were all about 0.4 eV too shallow (34 to 71% of their depth). HSE06's gaps of GaN and AlN are 8% too narrow, and the other hybrids' 5 to 16% too wide. Oxides' gaps may be further off.", "relaxation_energies": "Missed. 20 were too large by 0.17 eV on average (53% of the measured mean), as an offset and not a factor, and the other hybrids' were larger still. In GaN about 0.07 eV of that comes from how the measured ones are defined. Changes within a host were good to 28%, and those over 0.1 eV had the right sign in 96% of pairs. Ten phonon energies were 37% too low, largely as they leave out the ions beyond the cell.", "light": "Missed. All 16 energies were too low, by 0.45 eV on average (17%; DD-r²SCAN's missed by 12% and HISS's by 11%) and by up to 1.3 in ZnO, though changes over 0.2 eV within a host all had the right sign. Ten widths in GaN were within 11% on average, but their order was unreliable.", "cross_sections": "Missed badly. 30 of 44 got a value. The 16 that release under three times their relaxation energy were off by a median factor of 10, and by up to 10⁵. The other 14 were off by a median factor of about 6,000, and by up to 10¹⁰ or more, nearly all too low, as were all 7 at attractive centres.", "barriers": "Missed. The cross-sections' own had a value for only 11, which missed by 0.02 eV on average, or as much as their size. Of the 16 classical barriers on the curves, 8 were under 0.1 eV, and the rest were 0.12 to 2.3 eV. So a high barrier or a small cross-section here doesn't show that the real capture is slow."}, "known_error": "A random sample, of 69 levels of 25 defects, was repeated in HSE06 in a cell about twice as large, at one k-point. In gaps over 2 eV the levels moved by 0.3% of the gap on average, the relaxation energies by 1.5% of their mean and the barriers by 5% of theirs. In narrower gaps those were 1.3%, 7% and 27%, the last mostly in a few cases. Cross-sections typically moved under twofold, but at worst by over 10⁵ (in Ge). By the later, fuller set of those repeats, about one in nine distances between the minima, and one in seven Huang–Rhys factors, moved by 10% or more. Searching 26 crossings in all coordinates changed their barriers by about 20% of their mean, and lowered 5 by over 0.1 eV. In a small cell, VASP's HSE06 repeated 172 sums of the two relaxation energies to 0.3% of their mean in the wider gaps, and to 0.5% in the narrower. In one more it ended in another electronic state, and was 55% higher. A barrier that rests on an extended curve is rough. Searching 61 defects again, with three times the random moves, found a lower state at 7 of their 183 stable charges (4%).", "definitions": "Q is the mass-weighted distance along the straight line from the higher charge's minimum (x = 0) to the lower's (x = 1). A charge's relaxation energy is its energy at the other's structure above its own minimum. Its phonon energy is from the cell's curvature along Q about that minimum, and its Huang–Rhys factor counts the phonons in its relaxation. A barrier on the curves is the least classical energy at which the two states meet, with the carrier at its band's edge. Tunnelling or a crossing off the line can make a real activation energy far lower, and a repulsive centre's field adds to it. Marcus's is (released − λ)²/4λ, for the mean relaxation energy λ, where the two are within twofold. A capture is inverted if it releases more than the final charge's relaxation energy. Light's energies are vertical ones, between the level and that band's edge. They're given where they lie in the gap and both charges keep the carrier on the defect, and don't show that it glows. A width is at half height, for a Gaussian. It takes one vibration along the line for all those in the cell, and so is narrower than they would give wherever soft and stiff ones both take part. A cross-section is for direct capture by many phonons alone, into one final structure, and is the coefficient over √(3kT/m), with the density-of-states mass. It leaves out capture through excited or hydrogen-like states, other vibrations, Auger capture and light, so a real one can be far larger. The carrier is taken to be in its band, though many oxides trap holes by themselves. A host's atom between the sites, with an empty site beside it, has sometimes just swung aside by about 1 Å, with its bonds whole. A small v is a vacancy.", "notes_with_values_in_HSE06_unless_they_name_another_method": ["Some of these results are doubtful; see the notes after them."], "band_gap_eV": {"HSE06": 3.02, "DD-r²SCAN": 4.08, "HISS": 4.04, "r²SCAN": 1.79}, "level_above_valence_band_eV": {"HSE06": -0.08, "DD-r²SCAN": 0.55, "HISS": 0.43}, "distance_between_the_minima_u½Å": {"HSE06": 2.72, "DD-r²SCAN": 2.93, "HISS": 2.97}, "longest_move_of_an_atom_Å": {"HSE06": 0.14, "DD-r²SCAN": 0.16, "HISS": 0.16}, "part_of_each_relaxation_energy_from_ions_beyond_the_cell_eV": 0.26, "states": [{"charge": 2, "net_spin_μB": 2, "structure_in_HSE06": "One F lies on a 4-fold site of O, with 1 Li at 2.04 Å, 3 In at 2.28 to 2.33 Å and 5 O at 2.79 to 2.86 Å. One Li lies on a 5-fold site of Zn, with 4 O at 1.87 to 2.11 Å and 1 F at 2.04 Å. Those two atoms are 2.04 Å apart.", "relaxation_is_a_rough_one_from_an_extended_curve_in": "HSE06, DD-r²SCAN and HISS", "relaxation_energy_eV": {"HSE06": 0.89, "DD-r²SCAN": 1.05, "HISS": 1.19}, "phonon_energy_meV": {"HSE06": 28, "DD-r²SCAN": 30, "HISS": 31}, "Huang_Rhys_factor": {"HSE06": 27.0, "DD-r²SCAN": 30.0, "HISS": 34.0}}, {"charge": 1, "net_spin_μB": 1, "structure_in_HSE06": "One F lies on a 4-fold site of O, with 1 Li at 2.07 Å, 3 In at 2.28 to 2.31 Å and 5 O at 2.79 to 2.92 Å. One Li lies on a 5-fold site of Zn, with 4 O at 1.91 to 2.15 Å and 1 F at 2.07 Å. Those two atoms are 2.07 Å apart.", "relaxation_energy_eV": {"HSE06": 1.19, "DD-r²SCAN": 1.35, "HISS": 1.43}, "phonon_energy_meV": {"HSE06": 34, "DD-r²SCAN": 34, "HISS": 35}, "Huang_Rhys_factor": {"HSE06": 31.0, "DD-r²SCAN": 36.0, "HISS": 38.0}}], "electron_capture": {"reaction": "F_O–Li_Zn(+2) + e⁻ → F_O–Li_Zn(+1)", "centre": "attractive", "energy_released_eV": {"HSE06": 3.1, "DD-r²SCAN": 3.54, "HISS": 3.61}, "barrier_rests_on_an_extended_curve_in": "HSE06, DD-r²SCAN and HISS", "Marcus's_barrier_eV": {"HSE06": 1.02, "DD-r²SCAN": 1.14, "HISS": 1.01}, "emitted_light_eV": {"HSE06": 1.92, "DD-r²SCAN": 2.19, "HISS": 2.18}, "its_width_at_0_K_eV": {"HSE06": 0.52, "DD-r²SCAN": 0.55, "HISS": 0.56}, "doubts_on_the_cross_section": "The coupling along the line is very weak, as it is where symmetry forbids it, so other vibrations, or a band just past the edge, may carry the capture. An attractive centre often captures much faster through its hydrogen-like states.", "direct_multiphonon_cross_section_at_300_K_cm²": {"HSE06": "under 1e-24", "DD-r²SCAN": "under 1e-24", "HISS": "under 1e-24"}, "in_HSE06": {"coupling_eV_per_u½Å": 0.0003, "coupling_taken_at": "F_O–Li_Zn(+2)", "Sommerfeld_factor_at_300_K": 14.0}}, "hole_capture": {"reaction": "F_O–Li_Zn(+1) + h⁺ → F_O–Li_Zn(+2)", "centre": "repulsive", "energy_released_eV": {"HSE06": -0.08, "DD-r²SCAN": 0.55, "HISS": 0.43}, "barrier_rests_on_an_extended_curve_in": "HSE06 and DD-r²SCAN", "barrier_on_the_curves_eV": {"DD-r²SCAN": 0.08}, "Marcus's_barrier_eV": {"HSE06": 0.3, "DD-r²SCAN": 0.09, "HISS": 0.15}, "absorbed_light_that_frees_the_carrier_eV": {"HSE06": 1.1, "DD-r²SCAN": 1.9, "HISS": 1.86}, "direct_multiphonon_cross_section_at_300_K_cm²": {"HSE06": 3.8e-23, "DD-r²SCAN": 3.8e-19, "HISS": 2.4e-20}, "its_range_among_the_hybrids_in_decades": 4.0, "in_HSE06": {"coupling_eV_per_u½Å": 0.02, "coupling_taken_at": "F_O–Li_Zn(+2)", "Sommerfeld_factor_at_300_K": 0.00055, "coefficient_at_300_K_cm³_per_s": 3.1e-16, "cross_section_cm²": {"150 K": "under 1e-24", "450 K": 2.8e-21}, "its_activation_energy_near_300_K_eV": 0.32}}, "agreement_between_methods": {"the_level_lies": {"outside the gap": "HSE06", "in the gap's lower half": "DD-r²SCAN and HISS"}, "the_lower_barrier_on_the_curves_is": {"the hole's": "HSE06, DD-r²SCAN and HISS"}, "the_electron's_capture_is": {"inverted": "HSE06, DD-r²SCAN and HISS"}, "the_hole's_capture_is": {"not inverted": "HSE06, DD-r²SCAN and HISS"}, "range_of_λ_among_the_hybrids_as_percent_of_its_mean": 23}, "atoms_in_HSE06": {"orbital_that_takes_the_carrier": "By Löwdin's projections at x = 0.5 and one k-point, which can make like atoms differ, it has 59% on O3 (mostly p) and 6% on O6 (mostly p), and 5% on the half of the atoms that is furthest from the defect.", "bonds_and_near_distances_that_change_most_Å_from_+2_to_+1": ["Zn1–O3 2.548 → 2.288", "O3–Li1 2.078 → 1.945", "Ga2–O3 1.971 → 1.863", "Ga1–O3 1.970 → 1.864", "Zn1–O8 1.927 → 2.017", "Ga2–O7 2.096 → 2.178"], "columns": "atom | place at x = 0, in Å from the defect's middle | move to x = 1, in Å | moments at x = 0 and 1, in μB | Bader charges likewise", "nearest_atoms": ["F1 | -0.03 -0.06 -1.02 | 0.02 0.01 -0.03 | 0.01 0.00 | -0.82 -0.82", "Li1 | 0.03 0.06 1.02 | -0.09 -0.05 0.01 | 0.01 0.00 | 0.90 0.90", "O1 | 0.10 1.91 1.27 | -0.01 -0.01 0.01 | 0.00 0.00 | -1.37 -1.37", "O2 | 1.74 -0.92 0.96 | -0.01 0.01 0.00 | 0.80 0.80 | -0.83 -0.82", "O3 | -1.73 -1.05 1.02 | 0.03 0.02 0.11 | 0.76 0.00 | -0.85 -1.37", "O4 | 0.13 -0.06 3.12 | 0.04 0.02 0.04 | 0.04 0.03 | -1.33 -1.34", "In1 | -1.70 -1.02 -2.24 | -0.01 -0.01 0.05 | 0.00 0.00 | 2.00 2.00", "In2 | 0.02 1.96 -2.18 | 0.00 -0.01 0.00 | 0.00 0.00 | 2.00 2.00", "In3 | 1.73 -1.02 -2.20 | -0.01 0.00 -0.01 | 0.00 0.00 | 2.00 1.99", "O5 | 1.64 0.91 -3.07 | 0.00 0.00 -0.01 | 0.00 0.00 | -1.29 -1.29", "Zn1 | -1.58 -0.97 3.57 | -0.02 -0.01 -0.14 | 0.02 0.00 | 1.34 1.36", "Ga1 | -3.39 0.01 0.90 | 0.11 -0.07 0.02 | 0.00 0.00 | 1.99 1.99", "Ga2 | -1.66 -3.01 0.91 | 0.00 0.14 0.01 | 0.00 0.00 | 2.00 1.99", "O6 | -3.26 -0.09 3.00 | -0.06 0.03 0.10 | 0.04 0.00 | -1.31 -1.34", "O7 | -1.68 -2.86 3.00 | 0.00 -0.07 0.10 | 0.04 0.00 | -1.31 -1.34", "O8 | -1.57 -0.95 5.49 | 0.00 0.00 -0.05 | 0.01 0.00 | -1.31 -1.30"]}, "curves_in_HSE06": {"columns": "x | Q in u½Å | the cell's energy in eV above its own minimum, of F_O–Li_Zn(+2) | of F_O–Li_Zn(+1). Brackets mark a point that the curve leaves out, as one charge's electrons are changing their state there or before it, and a dash one that wasn't obtained.", "points": ["-1.86 | -5.04 | 2.596 | –", "-1.37 | -3.71 | 1.400 | –", "-0.91 | -2.46 | 0.607 | –", "-0.47 | -1.29 | 0.162 | (1.445)", "0.00 | 0.00 | 0.000 | 0.926", "0.25 | 0.68 | 0.040 | 0.533", "0.50 | 1.36 | 0.147 | 0.241", "0.75 | 2.04 | (0.266) | 0.061", "1.00 | 2.72 | (0.296) | 0.000", "1.38 | 3.75 | (0.427) | 0.148", "1.76 | 4.78 | (0.864) | 0.612", "2.13 | 5.80 | (1.636) | 1.414", "2.52 | 6.84 | (2.807) | 2.619"]}, "host_crystal": {"primitive_cell_Å": ["6.6346 0.0248 0.0275", "-1.6479 2.8543 0.0000", "1.6985 0.9806 8.6074"], "supercell_matrix": [[-2, -3, 1], [0, 3, -1], [-1, -3, -1]], "nearest_image_Å": 13.2, "means_over_directions_in_r²SCAN": {"optical_permittivity": 4.05, "static_permittivity": 11.9, "mean_longitudinal_optical_phonon_meV": 70}, "masses_of_one_band_and_valley_in_HSE06": {"electron": {"density_of_states": 0.25, "harmonic_mean": 0.25}, "hole": {"density_of_states": 2.1, "harmonic_mean": 1.7}}}, "notes_on_the_results": {"notes_with_values_in_HSE06_unless_they_name_another_method": ["In HSE06 the level lies outside the gap, so one of the two charges would give up its carrier to a band.", "In r²SCAN a carrier spread over the cell on relaxing, so there are no values."]}, "run_times": ["HSE06 relaxation and search for lower electronic states in our DFT code, 3 runs (168 atoms): 33 to 51 s each on one H100.", "HSE06 in our DFT code: both charges' relaxations, the points of both curves, and the searches for lower electronic states (168 atoms): 294 s on one H100.", "HSE06 relaxation of the perfect supercell, and band edges in the primitive cell, in our DFT code (168 atoms): 20 s on one H200.", "HSE06 electron–phonon couplings with the band edges in our DFT code (168 atoms): 129 s on one H100.", "DD-r²SCAN in our DFT code: both charges' relaxations, the points of both curves, and the searches for lower electronic states (168 atoms): 421 s on one H100.", "DD-r²SCAN relaxation of the perfect supercell, and band edges in the primitive cell, in our DFT code (168 atoms): 20 s on one H200.", "HISS in our DFT code: both charges' relaxations, the points of both curves, and the searches for lower electronic states (168 atoms): 499 s on one H100.", "HISS relaxation of the perfect supercell, and band edges in the primitive cell, in our DFT code (168 atoms): 41 s on one H200.", "r²SCAN in our DFT code: both charges' relaxations, the points of both curves, and the searches for lower electronic states (168 atoms): 1,323 s on 32 vCPUs (AMD EPYC 9755).", "r²SCAN relaxation of the perfect supercell, and band edges in the primitive cell, in our DFT code (168 atoms): 36 s on 32 vCPUs (AMD EPYC)."]}